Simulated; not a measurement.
{"material": "amorphous SiO₂/largely crystalline HfO₂ with an oxide layer of 75% Sc and 25% Gd", "family": "dipole layers between amorphous silica and largely crystalline hafnia", "design": {"dopant": "Sc", "codopant": "Gd", "share": 25}, "added_cations_1e14_per_cm2": {"Gd": 1.81, "Sc": 5.44}, "method": "Learned potentials made this structure. NEP89 quenched the two films, and PET-MAD relaxed them, and then, with every mass set to 25 u, melted the middle of the stack at 5000 K, held it at 3200 K for 4.5 ps, cooled it to 1400 K in 9 ps and then to 100 K, and relaxed it. r²SCAN in VASP at 420 eV (PAW, Γ point, dipole correction) then relaxed it for up to 12 steps, towards 0.12 eV/Å. Atoms tagged 0 stayed where the potentials put them, and those tagged 2 moved as one body. A threshold shift is the vacuum step of a blank, which is the same stack with a layer of HfO₂, less this stack's. The learned potential is poor for open 4f shells, so it melted Y in place of Gd, and only the DFT relaxation tells the two apart. There Gd is trivalent, with its 4f electrons held in the core, so their levels are left out of the gap. Our DFT code has no PAW file of Eu, Gd or Yb with 4f in the core, so VASP calculated these cells. The undoped ones are our DFT code's.", "check_against_measurements": "This method missed its check: for six elements, differences between mean shifts were 0.32 V off, where 0.25 was allowed and predicting no change gives 0.44. That supports a large change's direction, and not its size. The other quantities are unchecked. Measured with Gd alone, in other stacks: about −0.35 V from a cap of unknown dose, though +0.11 V without the gate's silicon overlayer (Caraveo-Frescas et al., Applied Physics Letters, 2012). Measured with Sc alone, in other stacks: −0.05 V for a whole film of its oxide, with fixed charge taken out (Adachi et al., ECS Transactions 11(4), 157, 2007).", "limits": "There is no silicon channel, gate metal or fixed charge, and the layer was put at the interface by hand. The potentials have no explicit long-range electrostatics. PET-MAD's energies favour large dipoles more than r²SCAN's do, so it probably exaggerates differences between layers. The slab's free faces can set its gap. The melt's height is fixed by an assumed volume for each oxide, which the added thickness mostly repeats.", "note": "This is one small glass. Its step scatters from glass to glass by 0.6 to 1.2 V, depending on the layer, so only the mean of many is a prediction. A state's shares are of its weight inside VASP's PAW spheres, and another division would give other shares.", "zero_of_the_shifts": "The blank only adds HfO₂ to HfO₂, which should shift nothing, yet its vacuum step lies 0.26 ± 0.05 V from that of the stack with no layer, for an unknown cause. So the zero of these shifts is unsure by about that much, and those from the blank were mostly more negative than the measured ones.", "threshold_shift_of_all_cells_V": {"mean": -0.302, "standard_error": 0.073, "cells": 128, "mean_from_the_stack_with_no_layer": -0.037}, "r2SCAN": {"vacuum_step_hafnia_less_silica_eV": -1.583, "slab_gap_eV": 4.084, "highest_filled_state_shares": {"Si": 0.0, "O": 0.93, "Hf": 0.05, "Sc": 0.02, "Gd": 0.01}, "lowest_empty_state_shares": {"Si": 0.0, "O": 0.13, "Hf": 0.85, "Sc": 0.01, "Gd": 0.01}, "threshold_shift_V": -0.258, "largest_force_left_eV_per_angstrom": 0.176, "dopants": {"Gd": {"effective_coordination_number": 5.54, "oxygen_bond_angstrom": 2.311, "share_of_its_oxygens_on_Si": 0.36, "share_of_its_oxygens_on_Hf": 0.64}, "Sc": {"effective_coordination_number": 4.54, "oxygen_bond_angstrom": 2.055, "share_of_its_oxygens_on_Si": 0.46, "share_of_its_oxygens_on_Hf": 0.54}}, "Si_O_Si_bridges": 41, "oxygens_on_one_Si": 14, "O_O_bonds": 0}, "structure_from_the_learned_potentials": {"cell_angstrom": [10.5, 10.5, 29.0], "elements": "Si O O O O Si Si O O O Si O Si O O Si Si O Si Si O O O O O O O Si O O Si O O O O O O O Si O Si Si O O Si O Si O O O O Si O O O O Si O O O Si O O Si O O Si O O Si Si Si O O O O Hf O O Hf Hf O O O O O Hf O O O O O Hf O O O Hf O O O O O O Hf O O Hf Hf Hf O O O O O Hf O O Hf Hf Hf O O Hf O O Hf O O O O Hf Hf O O Hf O Hf O Hf Hf O Hf Hf O O Sc O Gd O Sc O O O Sc O Sc O O Sc O Sc O O Gd", "tags": "11111010010010001101010101001101001111001001101010010010000111100101101111211121121112111212112221221111212212122111111222222121212211222212222211111111111111111111", "positions_angstrom": [[9.091, 2.23, 15.405], [9.13, 2.58, 13.806], [3.816, 8.984, 13.69], [1.624, 0.729, 15.123], [9.251, 0.666, 15.493], [1.683, 9.349, 5.965], [9.009, 7.162, 9.564], [3.358, 4.165, 8.561], [4.925, 0.256, 5.722], [8.694, 8.759, 9.781], [9.61, 0.079, 6.149], [5.833, 0.377, 8.189], [3.856, 1.289, 11.323], [0.012, 7.313, 8.841], [5.95, 8.423, 5.393], [5.747, 9.278, 8.459], [7.813, 2.15, 10.051], [4.222, 2.765, 12.0], [7.364, 8.308, 6.237], [5.672, 3.419, 11.666], [2.105, 6.207, 7.808], [0.536, 6.422, 12.54], [8.967, 1.576, 5.971], [9.016, 0.431, 18.266], [4.511, 8.769, 7.514], [6.082, 9.113, 10.016], [7.072, 8.589, 7.82], [4.584, 9.181, 5.92], [8.762, 2.989, 11.13], [2.579, 0.373, 11.838], [1.116, 0.447, 8.27], [5.134, 0.42, 11.677], [8.209, 4.13, 6.661], [3.106, 8.949, 5.242], [1.926, 8.205, 11.032], [5.476, 7.497, 11.893], [6.331, 2.829, 10.283], [7.861, 0.61, 10.529], [8.014, 2.541, 6.893], [8.266, 6.064, 8.562], [8.413, 3.436, 12.674], [0.682, 6.831, 7.437], [0.907, 7.991, 6.358], [0.531, 9.673, 12.588], [7.572, 9.528, 10.644], [1.533, 2.036, 8.255], [2.409, 1.149, 16.424], [8.243, 2.182, 8.465], [1.621, 5.54, 10.362], [2.145, 10.183, 7.277], [6.48, 2.259, 6.486], [1.439, 9.782, 11.258], [10.131, 0.107, 7.707], [10.202, 5.732, 6.781], [5.498, 5.036, 11.569], [7.892, 6.78, 6.068], [8.597, 5.654, 7.012], [3.987, 2.076, 7.295], [8.492, 9.428, 5.83], [8.581, 6.591, 11.001], [9.917, 6.08, 13.666], [3.956, 6.324, 9.816], [8.78, 5.002, 13.048], [5.31, 1.259, 6.926], [0.48, 10.253, 5.271], [3.526, 1.733, 9.798], [3.064, 2.584, 8.493], [1.076, 10.373, 9.796], [3.2, 6.326, 12.341], [2.675, 5.5, 9.128], [4.54, 6.336, 11.338], [1.756, 6.666, 11.564], [1.851, 0.296, 17.814], [3.728, 2.503, 19.306], [1.995, 9.296, 21.944], [2.287, 2.712, 16.905], [7.462, 9.459, 18.517], [6.223, 7.918, 18.705], [8.993, 9.296, 21.943], [3.972, 7.159, 14.695], [2.11, 6.43, 19.586], [3.745, 8.969, 23.757], [4.501, 7.787, 16.525], [2.185, 5.149, 17.953], [0.431, 0.026, 20.082], [1.991, 1.323, 21.743], [0.402, 3.953, 17.756], [0.258, 5.53, 20.111], [3.752, 7.664, 19.557], [5.494, 4.044, 21.943], [6.96, 2.611, 19.288], [8.995, 4.048, 21.946], [5.343, 6.362, 19.661], [5.782, 0.177, 18.029], [3.744, 1.277, 23.697], [0.243, 6.529, 23.708], [3.746, 10.408, 22.226], [7.465, 8.924, 16.572], [7.244, 6.528, 23.702], [1.995, 4.047, 21.941], [9.104, 8.21, 19.006], [7.244, 0.197, 20.169], [3.733, 0.031, 20.036], [5.357, 1.409, 19.637], [0.247, 3.718, 23.756], [10.214, 3.072, 16.193], [5.494, 7.823, 23.333], [0.243, 10.41, 22.227], [7.037, 3.92, 17.66], [7.243, 3.718, 23.758], [8.962, 3.761, 18.62], [0.243, 8.971, 23.756], [8.992, 1.324, 21.746], [0.472, 2.575, 19.32], [3.773, 4.203, 17.003], [3.758, 5.241, 15.385], [3.911, 0.548, 16.327], [8.927, 1.863, 19.632], [8.975, 6.152, 19.223], [8.993, 7.824, 23.334], [8.995, 6.575, 21.749], [3.746, 6.527, 23.705], [5.494, 2.572, 23.332], [5.492, 1.323, 21.746], [0.244, 1.277, 23.699], [2.075, 1.39, 19.672], [7.242, 8.969, 23.757], [6.087, 7.158, 14.487], [5.492, 6.571, 21.749], [3.687, 5.251, 20.184], [8.994, 2.572, 23.332], [1.993, 7.825, 23.337], [7.704, 5.806, 17.388], [7.21, 5.47, 20.073], [0.244, 5.162, 22.234], [5.495, 9.294, 21.941], [3.745, 5.161, 22.232], [7.245, 1.276, 23.704], [0.108, 9.489, 18.211], [7.245, 5.159, 22.231], [1.993, 6.575, 21.752], [1.994, 2.572, 23.329], [7.245, 10.41, 22.23], [3.744, 3.718, 23.757], [0.144, 5.687, 15.008], [6.476, 7.202, 16.511], [6.438, 0.001, 14.507], [3.808, 9.195, 18.029], [10.243, 8.782, 16.386], [5.892, 1.062, 16.084], [2.086, 7.877, 15.121], [10.241, 5.859, 17.673], [1.52, 8.014, 18.327], [7.38, 6.87, 12.534], [7.528, 9.063, 12.226], [1.946, 9.632, 14.058], [7.648, 2.643, 16.132], [6.792, 3.261, 12.836], [5.553, 9.532, 12.949], [5.318, 2.899, 16.871], [0.722, 7.053, 16.333], [8.916, 7.35, 13.872], [5.293, 5.192, 17.982], [8.508, 9.435, 14.671]]}, "structure_after_r2SCAN": {"cell_angstrom": [10.5, 10.5, 29.0], "elements": "Si O O O O Si Si O O O Si O Si O O Si Si O Si Si O O O O O O O Si O O Si O O O O O O O Si O Si Si O O Si O Si O O O O Si O O O O Si O O O Si O O Si O O Si O O Si Si Si O O O O Hf O O Hf Hf O O O O O Hf O O O O O Hf O O O Hf O O O O O O Hf O O Hf Hf Hf O O O O O Hf O O Hf Hf Hf O O Hf O O Hf O O O O Hf Hf O O Hf O Hf O Hf Hf O Hf Hf O O Sc O Gd O Sc O O O Sc O Sc O O Sc O Sc O O Gd", "tags": "11111010010010001101010101001101001111001001101010010010000111100101101111211121121112111212112221221111212212122111111222222121212211222212222211111111111111111111", "positions_angstrom": [[9.228, 2.069, 15.309], [9.176, 2.41, 13.707], [3.912, 8.8, 13.649], [1.732, 0.488, 15.008], [9.373, 0.51, 15.406], [1.683, 9.349, 5.965], [9.032, 7.122, 9.564], [3.358, 4.165, 8.561], [4.925, 0.256, 5.722], [8.708, 8.712, 9.756], [9.61, 0.079, 6.149], [5.833, 0.377, 8.189], [3.829, 1.262, 11.322], [0.012, 7.313, 8.841], [5.95, 8.423, 5.393], [5.747, 9.278, 8.459], [7.798, 2.079, 10.022], [4.225, 2.713, 12.038], [7.364, 8.308, 6.237], [5.676, 3.342, 11.651], [2.105, 6.207, 7.808], [0.567, 6.431, 12.507], [8.967, 1.576, 5.971], [9.199, 0.142, 18.106], [4.511, 8.769, 7.514], [6.079, 9.08, 10.014], [7.072, 8.589, 7.82], [4.584, 9.181, 5.92], [8.777, 2.891, 11.072], [2.568, 0.322, 11.831], [1.116, 0.447, 8.27], [5.119, 0.392, 11.618], [8.209, 4.13, 6.661], [3.106, 8.949, 5.242], [1.995, 8.189, 11.05], [5.507, 7.424, 11.834], [6.313, 2.74, 10.269], [7.862, 0.543, 10.503], [8.014, 2.541, 6.893], [8.266, 6.064, 8.562], [8.448, 3.305, 12.614], [0.682, 6.831, 7.437], [0.907, 7.991, 6.358], [0.488, 9.586, 12.556], [7.587, 9.463, 10.614], [1.533, 2.036, 8.255], [2.563, 0.913, 16.279], [8.243, 2.182, 8.465], [1.627, 5.525, 10.354], [2.145, 10.183, 7.277], [6.48, 2.259, 6.486], [1.424, 9.752, 11.246], [10.131, 0.107, 7.707], [10.202, 5.732, 6.781], [5.51, 4.957, 11.497], [7.892, 6.78, 6.068], [8.597, 5.654, 7.012], [3.987, 2.076, 7.295], [8.492, 9.428, 5.83], [8.655, 6.515, 10.99], [9.954, 5.93, 13.579], [3.972, 6.321, 9.772], [8.855, 4.85, 12.943], [5.31, 1.259, 6.926], [0.48, 10.253, 5.271], [3.501, 1.746, 9.814], [3.064, 2.584, 8.493], [1.077, 10.339, 9.783], [3.245, 6.242, 12.293], [2.675, 5.5, 9.128], [4.577, 6.271, 11.273], [1.793, 6.645, 11.549], [2.036, 0.014, 17.646], [3.896, 2.204, 19.189], [2.177, 8.969, 21.723], [2.444, 2.462, 16.798], [7.638, 9.183, 18.276], [6.381, 7.674, 18.518], [9.175, 8.969, 21.722], [4.1, 6.899, 14.535], [2.285, 6.148, 19.395], [3.927, 8.643, 23.536], [4.681, 7.532, 16.32], [2.364, 4.882, 17.788], [0.634, -0.303, 19.897], [2.172, 0.997, 21.522], [0.58, 3.687, 17.649], [0.449, 5.2, 19.914], [3.914, 7.369, 19.361], [5.676, 3.718, 21.722], [7.143, 2.316, 19.151], [9.177, 3.721, 21.725], [5.512, 6.111, 19.456], [5.97, -0.082, 17.827], [3.926, 0.95, 23.476], [0.425, 6.202, 23.486], [3.928, 10.082, 22.005], [7.621, 8.657, 16.346], [7.426, 6.201, 23.481], [2.177, 3.721, 21.72], [9.267, 7.926, 18.787], [7.4, -0.128, 19.964], [3.927, -0.261, 19.848], [5.536, 1.122, 19.443], [0.429, 3.391, 23.535], [10.385, 2.891, 16.055], [5.676, 7.497, 23.112], [0.425, 10.084, 22.006], [7.193, 3.699, 17.588], [7.425, 3.392, 23.537], [9.137, 3.492, 18.479], [0.425, 8.645, 23.535], [9.174, 0.998, 21.525], [0.628, 2.244, 19.153], [3.93, 3.97, 16.83], [3.883, 4.984, 15.214], [4.072, 0.351, 16.132], [9.094, 1.574, 19.452], [9.15, 5.876, 19.04], [9.175, 7.498, 23.112], [9.177, 6.249, 21.528], [3.927, 6.201, 23.484], [5.675, 2.246, 23.111], [5.674, 0.996, 21.525], [0.426, 0.951, 23.478], [2.261, 1.093, 19.48], [7.424, 8.642, 23.536], [6.181, 6.736, 14.321], [5.674, 6.244, 21.528], [3.882, 4.97, 19.972], [9.176, 2.246, 23.111], [2.175, 7.498, 23.116], [7.91, 5.556, 17.263], [7.362, 5.151, 19.846], [0.426, 4.836, 22.013], [5.677, 8.968, 21.72], [3.927, 4.835, 22.01], [7.427, 0.95, 23.482], [0.288, 9.212, 18.053], [7.426, 4.833, 22.01], [2.175, 6.249, 21.531], [2.176, 2.246, 23.108], [7.427, 10.084, 22.008], [3.926, 3.392, 23.536], [0.206, 5.451, 14.873], [6.655, 6.903, 16.316], [6.571, -0.161, 14.358], [3.994, 8.935, 17.837], [10.469, 8.601, 16.193], [6.047, 0.872, 15.952], [2.222, 7.553, 14.971], [10.428, 5.58, 17.537], [1.667, 7.718, 18.155], [7.386, 6.702, 12.496], [7.571, 8.957, 12.175], [1.993, 9.345, 13.999], [7.792, 2.477, 16.043], [6.82, 3.189, 12.801], [5.574, 9.454, 12.828], [5.47, 2.661, 16.849], [0.837, 6.802, 16.188], [8.914, 7.149, 13.836], [5.458, 5.024, 17.73], [8.671, 9.324, 14.419]]}, "run_times": ["melt and quench of 2 cells with the learned potential PET-MAD, 64 runs (164 atoms): 2,049 to 6,253 s each on 4 vCPUs (AMD EPYC, Intel Xeon).", "r²SCAN relaxation in VASP, 128 runs (164 atoms): 1,185 to 4,456 s each on 16 vCPUs (AMD EPYC, Intel Xeon).", "HSE06 single point in VASP, 4 runs (164 atoms): 1,251 to 1,996 s each on 16 vCPUs (AMD EPYC, Intel Xeon)."]}